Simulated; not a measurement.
{"formula": "Sr2Fe2O5", "space_group": "Pbam", "property": "magnetocrystalline anisotropy and orbital moments", "method": {"name": "r²SCAN with spin–orbit coupling, in the projected form, by second variation, without the spins' canting", "program": "dft", "known_error": "On insulators with first-row d³ or high-spin d⁵ ions in our tests, it missed the measured anisotropy by up to 0.35 meV per magnetic atom. On eight of those in the DFT code, second variation missed by up to 0.13 meV, which was half of that crystal's measured value, and gave the wrong sign for one with a tiny anisotropy. r²SCAN has no unique form for spins that can tilt. On 60 random magnets with small cells, in the DFT code but with older PAW data and coarser k-meshes, the spin–orbit part in its multicollinear form, which we trust less, differed from the projected form's by a median of 21%, and had the other sign for 6."}, "notes": ["The anisotropy is for 0 K, and includes the dipolar energy. We haven't tested the orbital moments against measurements.", "An element's sites are numbered as they come in the structure.", "The remaining notes are on the crystal's structure and ground state.", "In our tests on oxides, the gap in r²SCAN with a U missed measured ones by 0.5 eV on average, and was about as often too wide as too narrow.", "r²SCAN+U can choose the wrong magnetic order, or give one to a crystal that really has none."], "caution": "Some of these results are doubtful; see the notes after them.", "values": {"anisotropy_constant_MJ_per_m3": 0.041, "anisotropy_energy_meV_per_magnetic_atom": 0.015, "easy_axis": "a", "hard_axis": "b", "direction_is_clear_of_the_known_error": false, "orbital_moments_μB": {"spins along a": {"Fe": 0.018}, "spins along c": {"Fe": 0.019}}}, "structure": {"cell": {"a": 5.613, "b": 11.023, "c": 3.774}, "sites": [["Sr", "4g", 0.2212, 0.1281, 0], ["Fe", "4h", 0.25, 0.8697, 0.5], ["O", "2b", 0, 0, 0.5], ["O", "4g", 0.1891, 0.4018, 0], ["O", "4h", 0.0397, 0.7363, 0.5]], "relaxed_in": "r²SCAN+U (U = 2.5 eV on Fe)", "starting_structure": "a guess, made by putting other elements into another crystal's structure, and relaxing or resizing it with learned potentials"}, "ground_state": {"method": "r²SCAN+U", "program": "dft", "energy_above_hull_meV_per_atom": 9, "magnetic_order": "antiferromagnetic"}, "notes_on_the_results": {"notes": ["In the calculated order, spins are opposed in all of the Fe–Fe pairs at 3.77 Å and in all at 3.85 Å. The real crystal's pattern can be another.", "Spin–orbit coupling is added to the collinear state by second variation. In r²SCAN the spin moments within atomic spheres are Fe ±3.57, O3 ±0.10 μB. This calculation leaves out the U, so its moments and gap differ from the ground state's. Without spin–orbit coupling, and on a rough k-mesh, the gap is about 2.1 eV.", "The easiest direction comes out as a. Spins along c cost 0.0151 meV per magnetic atom more, and along b, the hardest, 0.0376. The barrier between the first two is K = 0.041 MJ/m³. K is less than semilocal functionals usually miss by in an insulator, so which direction is easier isn't settled.", "In meV per magnetic atom, the energy along c less that along a is made of +0.0141 from spin–orbit coupling in second variation and +0.0010 from the dipolar fields between the atoms (without a sample's shape). Half the change in each element's spin–orbit energy is Sr −0.0025, Fe +0.0092, O +0.0066. That splits what two elements cause together equally between them, and would add up to the first part if second order were exact.", "Orbital moments are means over a site's atoms, projected on orthogonalised (Löwdin) atomic orbitals, in second variation, and positive where parallel to the atom's spin.", "The dipolar part is summed over the spin density of the run without spin–orbit coupling. It leaves out each atom's field on itself, taking an atom to be all the points that lie nearest to it. With touching spheres as the atoms, it would be +0.0082 meV per magnetic atom, in place of +0.0010.", "In its projected form, r²SCAN sees the spin density only along the direction that is being tested, so a tilt of the spins away from that direction has no exchange field. Symmetry lets the spins cant when they lie along some of these directions. The projected form leaves out the energy of that canting, which can exceed the whole anisotropy, and reverse its sign. Second variation in the multicollinear form, which includes canting but can also give an ion a false anisotropy, above all one of spin ½, would make the whole energy along c less that along a +0.043 meV per magnetic atom, in place of +0.015.", "The finest k-mesh has 192 points, with a smearing of 0.05 eV. The directions are compared by their free energies at that smearing. The PAW data and the cutoff, of 594 eV, are the defaults of the DFT code.", "The remaining notes are on the crystal's structure and ground state.", "The crystal lies 9 meV per atom above another structure of this formula, one from the Materials Project in space group Pbcm."]}, "run_times": {"this_property": ["r²SCAN single point (36 atoms, 24 k-points, spin-polarised): 18 s on 8 vCPUs (Intel Xeon).", "NumPy and SciPy, dipolar sum over the spin density: 19 s on 8 vCPUs (Intel Xeon).", "r²SCAN single point with force-theorem magnetic anisotropy, continued from the converged state, 3 runs (36 atoms, 24 k-points, spin-polarised): from 77 s to 4.5 min (192-point k-mesh for the non-self-consistent bands) on 8 vCPUs (Intel Xeon), summing to 9.5 min.", "Together these used 81 vCPU-minutes."]}}